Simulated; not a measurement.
{"formula": "Sn4OSe3", "space_group": "Pmn2_1", "property": "effective masses", "method": {"name": "r²SCAN+rVV10 without spin–orbit coupling or phonons, as the bare bands' conductivity masses, averaged over each edge's carriers at 300 K", "program": "The DFT code and BoltzTraP2 26.3.1", "known_error": "In our tests against HSE06 with spin–orbit coupling, r²SCAN's mean masses were 8% off for the electrons of 12 semiconductors and 13% off for the holes of nine, which were mostly too light."}, "notes": ["A carrier's mass is the harmonic mean over directions.", "The distance to the next band is the least at one k-point, among the states within 0.1 eV of the edge.", "Spin–orbit coupling on its heavy atoms can change the masses markedly.", "Coordinates of k are in the reciprocal axes of the conventional cell."], "caution": "The crystal's structure or ground state is in some doubt; see the notes after the results.", "structure": {"cell": {"a": 10.146, "b": 7.063, "c": 6.082}, "sites": [["Sn", "2a", 0, 0.1017, 0], ["Sn", "2a", 0, 0.7349, 0.4589], ["Sn", "4b", 0.1815, 0.7116, 0.9582], ["O", "2a", 0, 0.6506, 0.7902], ["Se", "2a", 0, 0.105, 0.5574], ["Se", "4b", 0.2151, 0.3353, 0.0432]], "relaxed_in": "r²SCAN+rVV10", "starting_structure": "a calculated one from the Alexandria database"}, "values": {"electron_mass_mₑ": 0.59, "electron_masses_by_direction_mₑ": {"along b": 0.25, "along a": 1.4, "along c": 3.5}, "electron_density_of_states_mass_mₑ": 1.3, "effective_density_of_conduction_states_at_300_K_per_cm3": 3.9e+19, "conduction_bottom_at": "zone-boundary point k = (0, 0.5, 0)", "distance_to_the_next_conduction_band_eV": 0.0, "hole_mass_mₑ": 0.45, "hole_masses_by_direction_mₑ": {"along c": 0.23, "along b": 0.56, "along a": 1.9}, "hole_density_of_states_mass_mₑ": 0.93, "effective_density_of_valence_states_at_300_K_per_cm3": 2.2e+19, "valence_top_at": "zone-boundary point k = (0.5, 0, 0.5)", "distance_to_the_next_valence_band_eV": 0.0}, "ground_state": {"method": "r²SCAN+rVV10", "program": "dft", "energy_above_hull_meV_per_atom": 124, "magnetic_order": "none"}, "notes_on_the_results": {"notes": ["Two bands meet at the valence top, to within 5 meV.", "The remaining notes are on the crystal's structure and ground state.", "At its size, the gap in r²SCAN+rVV10 is typically 20 to 40% too narrow, by our tests, and can be under half the real one."]}, "run_times": {"this_property": ["r²SCAN+rVV10 single point with band energies, 6 runs (16 atoms, 75 k-points): from 16 s (bands at 30 k-points) to 69 s (bands at 320 k-points) on 16 vCPUs (AMD EPYC), summing to 4.5 min.", "BoltzTraP2, band interpolation and Boltzmann transport (16 atoms, 6 bands, 679 irreducible k-points): 11 s on 4 vCPUs (AMD EPYC).", "Together these used 73 vCPU-minutes."]}}